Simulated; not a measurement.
{"formula": "C20H22O4", "space_group": "C2", "property": "refractive index and optical absorption", "method": {"name": "r²SCAN+rVV10 by independent particles, moved to HSE06's gap, without excitons, local fields, phonons or spin–orbit coupling", "program": "dft", "known_error": "In our tests on three crystals of molecules or rare-gas atoms the refractive index was 6 to 9% too high, partly because their relaxed cells are denser than the measured ones."}, "notes": ["Local fields, which are strong in a molecule or a molecular ion, would lower the index most along its bonds, and can halve the birefringence, though they hardly changed a carbonate's.", "The onsets rest on HSE06's gap, which is too narrow in such crystals, and leave out excitons, which lower a real edge and so take back much of that error, or reverse it. In our two tests, that gap lay 0.3 and 0.4 eV above the measured edge of absorption.", "Coordinates of k are in the reciprocal axes of the conventional cell."], "caution": "The crystal's structure or ground state is in some doubt; see the notes after the results.", "values": {"refractive_index_at_long_wavelengths": 1.76, "electronic_permittivity": 3.09, "refractive_index_at_589_nm": 1.83, "refractive_index_at_589_nm_by_polarisation": {"at 23° from a": 1.56, "at 26° from c": 1.94, "along b": 1.95}, "birefringence_at_long_wavelengths": 0.318, "birefringence_at_589_nm": 0.384, "abbe_number": 13, "onset_of_direct_absorption_at_1_per_μm_eV": 3.05, "onset_above_band_gap_eV": 0.18, "onset_of_direct_absorption_at_10_per_μm_eV": 3.93, "direct_absorption_at_589_nm_per_μm": 0, "efficiency_of_an_ideal_solar_cell_0.5_μm_thick_by_direct_absorption_percent": 4.6}, "structure": {"cell": {"a": 10.099, "b": 6.339, "c": 12.693, "beta": 92.92}, "sites": [["C", "4c", 0.0508, 0, 0.0431], ["C", "4c", 0.0505, 0.6147, 0.683], ["C", "4c", 0.0749, 0.1704, 0.1041], ["C", "4c", 0.1178, 0.2405, 0.655], ["C", "4c", 0.1384, 0.8125, 0.0601], ["C", "4c", 0.1694, 0.4638, 0.6768], ["C", "4c", 0.1778, 0.1725, 0.1904], ["C", "4c", 0.2252, 0.8056, 0.1562], ["C", "4c", 0.2448, 0.9712, 0.2216], ["C", "4c", 0.2538, 0.5292, 0.5845], ["H", "4c", 0.0121, 0.599, 0.3896], ["H", "4c", -0.0101, 0.5737, 0.7487], ["H", "4c", 0.0198, 0.3166, 0.0925], ["H", "4c", 0.0585, 0.2396, 0.5806], ["H", "4c", 0.0545, 0.1855, 0.7165], ["H", "4c", 0.0825, 0.778, 0.691], ["H", "4c", 0.1607, 0.9249, 0.4217], ["H", "4c", 0.1985, 0.1275, 0.649], ["H", "4c", 0.1933, 0.5173, 0.511], ["H", "4c", 0.2113, 0.1911, 0.407], ["H", "4c", 0.2269, 0.1548, 0.8297], ["O", "4c", 0.1405, 0.6709, 0.9945], ["O", "4c", 0.203, 0.3394, 0.2358]], "relaxed_in": "r²SCAN+rVV10", "starting_structure": "a measured one from the Crystallography Open Database"}, "ground_state": {"method": "r²SCAN+rVV10", "program": "dft", "energy_above_hull_meV_per_atom": 205, "magnetic_order": "none"}, "notes_on_the_results": {"notes": ["Every transition is moved up by 1.24 eV, which makes the least direct gap 2.89 eV, as in HSE06. The band gap in HSE06 is 2.87 eV, and without phonons nothing is absorbed between the two.", "The transition across r²SCAN+rVV10's least direct gap, at a point near k = (0, 0.56, 0.5), is forbidden or nearly so: its Kane energy 2|p|²/m is under 0.01 eV. No transition at that point up to 3.0 eV higher has a mean Kane energy of 1 eV.", "Some polarisation reaches 1 per μm at 2.90 eV, and at 3.35 eV all of them do, a spread of 0.45 eV. The first polarisation lies at 31° from c and the last at 27° from a, 88° apart. In between, the strongest absorption falls back to 1.9 per μm, at 3.22 eV.", "Up to 10 eV, the mean ε₂, smoothed by 0.1 eV, has 6 peaks, of which the lowest in energy and the most prominent are 0.72 at 3.4 eV, 4.3 at 4.4 eV, 2.3 at 5.0 eV and 1.6 at 6.3 eV.", "Sunlight (AM1.5G) offers 2.6 mA/cm² above the band gap of 2.87 eV, of which a film 500 nm thick on a mirror, with no reflection at its front, absorbs 1.9. With only the radiative loss of a perfect absorber with that gap, a film's efficiency would be 4.6%.", "The remaining notes are on the crystal's structure and ground state.", "Its volume ends 7% smaller than in the measured structure from which it began. The calculation leaves out thermal and zero-point expansion.", "In our tests on crystals of molecules, so narrow a gap in r²SCAN+rVV10 was typically 25 to 40% narrower than HSE06's, which may itself be too narrow."]}, "run_times": {"this_property": ["HSE06 single point with band energies (46 atoms, 30 k-points, bands at 6 k-points): 91 s on 16 vCPUs (Intel Xeon).", "r²SCAN+rVV10 single point with independent-particle optics (46 atoms, 50 k-points, 167 bands, k·p interpolation between the k-points): 68 s on 16 vCPUs (Intel Xeon).", "r²SCAN+rVV10 single point with independent-particle optics (46 atoms, 50 k-points, 1 k-point for the optics, 59 empty bands): 30 s on 16 vCPUs (Intel Xeon).", "Together these used 50 vCPU-minutes."]}}